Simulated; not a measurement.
{"series": "RhF* → Rh* + F* on Rh(111)", "what_changes": "the layer that covers the face", "about": "These values are gathered from the members' own records, and the series may have further members that aren't given here. A pair of members is compared in the methods that have both. The methods disagree on it if two put it in opposite orders, each by more than any stated margin, and it's otherwise too close to tell if one is within that margin. Signs are counted likewise. A percentage is null where the mean size is within the margin. Agreement between methods doesn't show that they're right.", "quantities": [{"quantity": "the top above the reactants, in eV", "methods_and_checks": ["Plane-wave PAW DFT. rev-vdW-DF2 made the structures and vibrations, from starts that learned potentials proposed, and r²SCAN+rVV10, optB88-vdW and RPBE are single points on those structures. optB88-vdW is close kin to rev-vdW-DF2, so their agreement shows little. RPBE has no dispersion, so it binds large fragments too weakly, to the slab and to each other. A star marks what is adsorbed. Energies are electronic, with no zero-point energy unless they say so. PET-MAD ran with D3 dispersion. A covered cell keeps its whole layer, and no barrier to getting through that is counted. Against 15 barriers of small molecules on Ru, Rh, Ir and NiAl, derived from measurements (three are those of functionals that match molecular beams, one of them RPBE), the mean absolute error was 0.41 eV (46% of the mean size) in rev-vdW-DF2, 0.50 (55%) in r²SCAN+rVV10, 0.35 (39%) in optB88-vdW and 0.16 (18%) in RPBE. On average rev-vdW-DF2 put the 7 from the gas 0.56 eV (77%) too low, the 5 splittings on the surface 0.29 eV (31%) too low and the 3 recombinations 0.28 eV (22%) too high. In rev-vdW-DF2, 29 differences between them of over 0.2 eV (0.87 on average) were 58% off, and 86% had the right sign. So rev-vdW-DF2 missed our pass mark (0.2 eV and 25%, with differences under 50% off and 85% right in sign). RPBE met it. Trends between faces are barely tested. No measured case had a halogen, a precursor or a large ligand, or was on Mo or a silicide. That check is of clean faces. Among spectators only two values were checked, water's binding among O on Ru and CO's barrier to burning among O on Rh (with 0.44 of a layer, against the measured 0.5), and the mean absolute error was 0.18 eV (20% of the mean size) in rev-vdW-DF2, 0.33 (37%) in r²SCAN+rVV10, 0.18 (21%) in optB88-vdW and 0.27 (30%) in RPBE. These are too few for a pass."], "members": [{"member": "none", "rev-vdW-DF2": 0.75, "r²SCAN+rVV10": 0.7, "optB88-vdW": 0.69, "RPBE": 0.83}, {"member": "I*, 4 in the cell, or 4.0 a nm²", "note": "Its own record lists doubts.", "r²SCAN+rVV10": 0.41, "optB88-vdW": 0.39, "RPBE": 0.54}, {"member": "N*, 6 in the cell, or 6.0 a nm²", "note": "Its own record lists doubts. ", "rev-vdW-DF2": 0.81, "r²SCAN+rVV10": 0.73, "optB88-vdW": 0.77, "RPBE": 1.01}, {"member": "Zn*, 12 in the cell, or 11.9 a nm²", "note": "Its own record lists doubts.", "rev-vdW-DF2": 0.15, "r²SCAN+rVV10": 0.13, "optB88-vdW": 0.14, "RPBE": 0.17}, {"member": "Si*, 16 in the cell, or 15.9 a nm²", "rev-vdW-DF2": 0.21, "r²SCAN+rVV10": 0.31, "optB88-vdW": 0.18, "RPBE": 0.27}, {"member": "B*, 24 in the cell, or 23.8 a nm²", "note": "The Rh–F distance is already 2.41 Å in the minimum before this saddle, as such a bond is stretched in the reactant too. Its own record lists doubts. ", "rev-vdW-DF2": 0.18, "r²SCAN+rVV10": 0.19, "optB88-vdW": 0.18, "RPBE": 0.08}]}]}